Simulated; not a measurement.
{"formula": "CaTi2WO8", "space_group": "C2/m", "property": "infrared spectrum", "method": {"name": "r²SCAN, from the harmonic vibrations at Γ and the Born charges", "program": "dft", "known_error": "In our tests of r²SCAN on 200 measured infrared and Raman lines of 41 crystals, half of the frequencies were within 1.6% and nine in ten within 7%, soft ones worst, but no intensity was compared with a measurement."}, "notes": ["By symmetry, the optical modes are 9Ag + 6Bg, seen in Raman spectra alone; and 7Au + 11Bu, seen in infrared spectra alone.", "Only a few kinds of bond are examined in naming a mode's motion, so it may also stretch others.", "The lines are at their harmonic, transverse frequencies. Stability away from Γ wasn't calculated. Intensities are areas, averaged over directions and for a mole of the formula as it's written. A relative one has the largest as 100, and is null where symmetry forbids the line. Brackets give the direction of the field that is absorbed. Only the main shares of the kinetic energy are given.", "The values leave out spin–orbit coupling.", "The remaining notes are on the crystal's structure and ground state.", "The gap in r²SCAN is typically 20 to 30% too narrow, by our tests."], "caution": "Some of these results are doubtful; see the notes after them.", "values": {"infrared_active_lines": 18, "strongest_line_cm-1": 181, "its_intensity_km_per_mol": 3809, "total_intensity_km_per_mol": 24170, "highest_polar_longitudinal_frequency_cm-1": 854, "lines": [{"frequency_cm-1": 26, "symmetry": "Bu (⊥ b)", "relative_intensity": 99, "raman_active": false, "kinetic_energy": "O 36%, Ti 32%, W 26%"}, {"frequency_cm-1": 108, "symmetry": "Bg", "relative_intensity": null, "raman_active": true, "kinetic_energy": "O 97%"}, {"frequency_cm-1": 118, "symmetry": "Au (∥ b)", "relative_intensity": 10, "raman_active": false, "kinetic_energy": "Ca 62%, W 23%, O 15%"}, {"frequency_cm-1": 127, "symmetry": "Bu (⊥ b)", "relative_intensity": 28, "raman_active": false, "kinetic_energy": "O 43%, Ca 24%, Ti 23%"}, {"frequency_cm-1": 181, "symmetry": "Au (∥ b)", "relative_intensity": 100, "raman_active": false, "kinetic_energy": "O 77%"}, {"frequency_cm-1": 196, "symmetry": "Ag", "relative_intensity": null, "raman_active": true, "kinetic_energy": "Ti 59%, O 41%"}, {"frequency_cm-1": 199, "symmetry": "Bu (⊥ b)", "relative_intensity": 34, "raman_active": false, "kinetic_energy": "O 45%, W 26%, Ti 19%"}, {"frequency_cm-1": 236, "symmetry": "Ag", "relative_intensity": null, "raman_active": true, "kinetic_energy": "Ti 64%, O 36%"}, {"frequency_cm-1": 249, "symmetry": "Bg", "relative_intensity": null, "raman_active": true, "kinetic_energy": "O 90%"}, {"frequency_cm-1": 259, "symmetry": "Bu (⊥ b)", "relative_intensity": 4, "raman_active": false, "kinetic_energy": "Ca 59%, Ti 21%, O 19%"}, {"frequency_cm-1": 264, "symmetry": "Au (∥ b)", "relative_intensity": 2, "raman_active": false, "kinetic_energy": "O 87%"}, {"frequency_cm-1": 272, "symmetry": "Bg", "relative_intensity": null, "raman_active": true, "kinetic_energy": "O 53%, Ti 47%"}, {"frequency_cm-1": 293, "symmetry": "Au (∥ b)", "relative_intensity": 40, "raman_active": false, "kinetic_energy": "O 86%"}, {"frequency_cm-1": 326, "symmetry": "Bu (⊥ b)", "relative_intensity": 18, "raman_active": false, "kinetic_energy": "Ca 48%, O 25%, W 24%"}, {"frequency_cm-1": 331, "symmetry": "Ag", "relative_intensity": null, "raman_active": true, "kinetic_energy": "O 81%, Ti 19%"}, {"frequency_cm-1": 373, "symmetry": "Bu (⊥ b)", "relative_intensity": 71, "raman_active": false, "kinetic_energy": "O 42%, Ti 23%, Ca 22%"}, {"frequency_cm-1": 385, "symmetry": "Au (∥ b)", "relative_intensity": 3, "raman_active": false, "kinetic_energy": "O 39%, Ti 35%, Ca 17%"}, {"frequency_cm-1": 409, "symmetry": "Bu (⊥ b)", "relative_intensity": 3, "raman_active": false, "kinetic_energy": "O 68%"}, {"frequency_cm-1": 415, "symmetry": "Ag", "relative_intensity": null, "raman_active": true, "kinetic_energy": "O 97%", "motion": "stretches Ti–O"}, {"frequency_cm-1": 416, "symmetry": "Bg", "relative_intensity": null, "raman_active": true, "kinetic_energy": "O 71%, Ti 29%"}, {"frequency_cm-1": 460, "symmetry": "Bu (⊥ b)", "relative_intensity": 16, "raman_active": false, "kinetic_energy": "O 94%"}, {"frequency_cm-1": 462, "symmetry": "Au (∥ b)", "relative_intensity": 69, "raman_active": false, "kinetic_energy": "O 79%, Ti 18%", "motion": "stretches Ti–O"}, {"frequency_cm-1": 465, "symmetry": "Bg", "relative_intensity": null, "raman_active": true, "kinetic_energy": "O 90%"}, {"frequency_cm-1": 505, "symmetry": "Ag", "relative_intensity": null, "raman_active": true, "kinetic_energy": "O 91%"}, {"frequency_cm-1": 515, "symmetry": "Bu (⊥ b)", "relative_intensity": 38, "raman_active": false, "kinetic_energy": "O 99%", "motion": "stretches W–O and Ti–O"}, {"frequency_cm-1": 517, "symmetry": "Au (∥ b)", "relative_intensity": 35, "raman_active": false, "kinetic_energy": "O 88%", "motion": "stretches W–O"}, {"frequency_cm-1": 521, "symmetry": "Ag", "relative_intensity": null, "raman_active": true, "kinetic_energy": "O 81%, Ti 19%", "motion": "stretches Ti–O"}, {"frequency_cm-1": 568, "symmetry": "Bg", "relative_intensity": null, "raman_active": true, "kinetic_energy": "O 100%", "motion": "stretches W–O and Ti–O"}, {"frequency_cm-1": 575, "symmetry": "Ag", "relative_intensity": null, "raman_active": true, "kinetic_energy": "O 93%", "motion": "stretches W–O"}, {"frequency_cm-1": 634, "symmetry": "Bu (⊥ b)", "relative_intensity": 58, "raman_active": false, "kinetic_energy": "O 80%, Ti 19%", "motion": "stretches Ti–O"}, {"frequency_cm-1": 762, "symmetry": "Ag", "relative_intensity": null, "raman_active": true, "kinetic_energy": "O 83%, Ti 17%", "motion": "stretches Ti–O"}, {"frequency_cm-1": 790, "symmetry": "Bu (⊥ b)", "relative_intensity": 8, "raman_active": false, "kinetic_energy": "O 92%", "motion": "stretches Ti–O"}, {"frequency_cm-1": 909, "symmetry": "Ag", "relative_intensity": null, "raman_active": true, "kinetic_energy": "O 97%", "motion": "stretches W–O and Ti–O"}]}, "structure": {"cell": {"a": 7.043, "b": 6.386, "c": 6.456, "beta": 95.4}, "sites": [["Ca", "2a", 0, 0, 0], ["Ti", "4i", 0.4573, 0, 0.7697], ["W", "2c", 0, 0, 0.5], ["O", "4i", 0.2721, 0, 0.5326], ["O", "4i", 0.3259, 0, 0.9931], ["O", "8j", 0, 0.2099, 0.2873]], "relaxed_in": "r²SCAN", "starting_structure": "a calculated one from the Alexandria database"}, "ground_state": {"method": "r²SCAN", "program": "dft", "energy_above_hull_meV_per_atom": 121, "magnetic_order": "none"}, "notes_on_the_results": {"notes": ["The second strongest line, at 26 cm⁻¹, is 99% as strong as the strongest, so a small error could make them change places.", "The Born charges, as means over directions and each element's atoms, are 2.58 for Ca, 5.74 for Ti, 9.12 for W and −2.90 for O. A line's dipole needn't follow from the mean Born charges, since their principal values run from 2.11 to 3.07 for Ca, from 3.74 to 6.98 for Ti and from −6.14 to −1.13 for O.", "The polar mode at 26 cm⁻¹ is so soft that a small error in the forces would move it far."]}, "run_times": {"this_property": ["r²SCAN DFPT Γ-point phonons, permittivity and Born charges with their ground state (12 atoms, 108 k-points, further k-points of its own for the field's response): 39 s on 16 vCPUs (Intel Xeon).", "r²SCAN DFPT Γ-point phonons with their ground state (12 atoms, 405 k-points): 60 s on 16 vCPUs (Intel Xeon).", "Together these used 26 vCPU-minutes."]}}